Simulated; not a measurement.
{"formula": "CsPaUO6", "space_group": "Imma", "property": "refractive index and optical absorption", "method": {"name": "r²SCAN by independent particles, moved to HSE06's gap, without excitons, local fields, phonons or spin–orbit coupling", "program": "dft", "known_error": "In our tests on 54 crystals with direct gaps over 1.2 eV, it missed the refractive index measured below the gap by 3% on average, while Abbe numbers were about a quarter too high, and absorption near the edge was often only half the measured."}, "notes": ["The onsets share the error of HSE06's gap. In our three tests on gaps that end in an empty f level, HSE06 without spin–orbit coupling lay 0 to 1.1 eV above the measured optical gap.", "Coordinates of k are in the reciprocal axes of the conventional cell.", "The remaining notes are on the crystal's structure and ground state.", "Few compounds of Pa have been made, so a missing competing phase is likelier than usual.", "Where empty 5f levels set the gap, that in r²SCAN can be far narrower than a hybrid functional's, and we haven't tested it against measurement.", "With spin–orbit coupling a gap in r²SCAN is usually too narrow, so it needn't be nearer the real one than the gap without."], "caution": "Some of these results are doubtful; see the notes after them.", "values": {"refractive_index_at_long_wavelengths": 1.93, "electronic_permittivity": 3.73, "refractive_index_at_589_nm": 1.98, "birefringence_at_long_wavelengths": 0.006, "birefringence_at_589_nm": 0.003, "abbe_number": 25, "onset_of_direct_absorption_at_1_per_μm_eV": 4.38, "onset_above_band_gap_eV": 0.52, "onset_of_direct_absorption_at_10_per_μm_eV": 4.59, "direct_absorption_at_589_nm_per_μm": 0, "efficiency_of_an_ideal_solar_cell_0.5_μm_thick_by_direct_absorption_percent": 0.0}, "structure": {"cell": {"a": 7.961, "b": 8.008, "c": 11.267}, "sites": [["Cs", "4e", 0, 0.25, 0.6259], ["Pa", "4c", 0.25, 0.25, 0.25], ["U", "4a", 0, 0, 0], ["O", "4e", 0, 0.25, 0.319], ["O", "4e", 0, 0.25, 0.9403], ["O", "16j", 0.184, 0.0539, 0.1228]], "relaxed_in": "r²SCAN", "starting_structure": "a calculated one from the Alexandria database"}, "ground_state": {"method": "r²SCAN", "program": "dft", "energy_above_hull_meV_per_atom": 7, "magnetic_order": "none"}, "notes_on_the_results": {"notes": ["Every transition is moved up by 1.60 eV, which makes the least direct gap 3.89 eV, as in HSE06. The band gap in HSE06 is 3.86 eV, and without phonons nothing is absorbed between the two.", "The transition across r²SCAN's least direct gap, at the zone-boundary point k = (0, 0, 1), is forbidden or nearly so: its Kane energy 2|p|²/m is under 0.01 eV. The first transition at that point whose mean Kane energy is 1 eV or more lies 2.08 eV higher.", "Direct absorption that is under 1 per μm, but can still matter in a thick piece, begins at the least direct gap of 3.89 eV.", "The polarisations' onsets lie close together: their spread, from where one reaches 1 per μm to where all do, is 0.05 eV.", "Up to 11 eV, the mean ε₂, smoothed by 0.1 eV, has peaks of 3.1 at 4.8 eV, 3.9 at 7.6 eV and 3.8 at 8.2 eV.", "With an empty 5f shell, the real absorption can begin far under HSE06's gap. UO₃'s begins about 1 eV under it (Wei et al., Chem. Sci. 16, 6744, 2025), and uranyl salts absorb from 2.5 eV (Skrodzki et al., Sci. Rep. 8, 11629, 2018), though our HSE06 gives UO₂F₂ a gap of 5.0 eV. If p, d or f levels of Pa and uranium form a band edge, spin–orbit coupling mixes them, which can brighten a weak or forbidden transition, though not one that parity forbids. r²SCAN misplaces the f levels of Pa and uranium, so the transitions from or to them are unreliable.", "Spin–orbit coupling, which is left out, narrows the least direct gap by 0.42 eV, and may move the onsets by as much."]}, "run_times": {"this_property": ["HSE06 single point with band energies (18 atoms, 3×3×3 k-mesh, bands at 7 k-points): 2.6 min on 16 vCPUs (AMD EPYC).", "r²SCAN single point with independent-particle optics (18 atoms, 48 k-points, 190 bands, k·p interpolation between the k-points): 4.5 min on 4 vCPUs (Intel Xeon).", "r²SCAN single point with independent-particle optics (18 atoms, 48 k-points, 1 k-point for the optics, 77 empty bands): 56 s on 4 vCPUs (Intel Xeon).", "Together these used 63 vCPU-minutes."]}}